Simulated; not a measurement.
{"formula": "Sc4RuBi", "space_group": "C2/c", "property": "orbital make-up of the electronic states", "method": {"name": "r²SCAN, with Löwdin's projections of the states", "program": "our DFT code", "known_error": "In our tests on 61 crystals, our DFT code and VASP agreed within 0.05 eV on a centre and 1 point on a share nine times in ten, but another choice of orbitals often changes a share by 10 to 60% of itself, and typically moves a centre by 0.1 eV, or by 0.3 for an early metal's d and 0.7 for a metal's p."}, "notes": ["Our DFT code projects the states on free atoms' orbitals, made orthogonal by Löwdin's method, and our own script averages over energy, so counts and shares are approximate.", "A shell's centre is the mean energy of the middle 80% of its filled states, over all its element's atoms, and its marks are the means around their 10% and 90% points. Its count includes its share of the bonds, so a formally empty shell has one too.", "Energies are from the Fermi level, and states are counted down to −12 eV, or −17 for Sc 3d, Bi 6s and Bi 6p. A shell may have gaps between its marks, so its centre is a mean and needn't be a level. Weight in a distant band can pull a mark far out, and the centre too.", "Densities of states are of both spins, and are converged to about 5%, except beside narrow peaks and in dips. Those at the Fermi level are averaged over about 0.1 eV, so beside a steep edge they take in its tail.", "The rest of the states lies in shells that aren't named, such as most elements' outer s, or in no orbital, as between the atoms. Most metals' empty p shells aren't projected on, so their neighbours' counts and shares take in part of that weight.", "The d shell of Sc is wide enough to take in part of the neighbours' states, so its weight in the filled states and at the Fermi level can be too high.", "These states are calculated without spin–orbit coupling, which would split Bi 6p."], "caution": "The crystal's structure or ground state is in some doubt; see the notes after the results.", "values": {"filled_shells": {"Sc 3d": {"electrons_per_atom": 1.8, "centre_eV": -1.63, "lower_mark_eV": -3.6, "upper_mark_eV": -0.2}, "Ru 4d": {"electrons_per_atom": 7.5, "centre_eV": -2.53, "lower_mark_eV": -3.5, "upper_mark_eV": -1.4}, "Bi 6s": {"electrons_per_atom": 1.7, "centre_eV": -11.49, "lower_mark_eV": -11.7, "upper_mark_eV": -9.7}, "Bi 6p": {"electrons_per_atom": 4.1, "centre_eV": -3.14, "lower_mark_eV": -4.5, "upper_mark_eV": -1.5}}, "states_at_the_fermi_level_per_eV_per_atom": 0.75, "mean_states_per_eV_per_atom_in_ranges_from_the_fermi_level": {"−1.5 to 0 eV": 0.7, "−0.3 to 0 eV": 0.85, "0 to 0.3 eV": 0.76, "0 to 1.5 eV": 1.08}, "shares_at_the_fermi_level_percent": {"Sc 3d": 74, "Ru 4d": 3, "Bi 6p": 3, "the rest": 20}, "states_at_the_fermi_level_per_eV_per_atom_of_its_element": {"Sc 3d": 0.84, "Ru 4d": 0.13, "Bi 6s": 0.012, "Bi 6p": 0.13}}, "structure": {"cell": {"a": 8.51, "b": 12.591, "c": 5.822, "beta": 114.49}, "sites": [["Sc", "8f", 0.1081, 0.167, 0.0693], ["Sc", "8f", 0.2283, 0.4285, 0.3476], ["Ru", "4e", 0, 0.0002, 0.25], ["Bi", "4e", 0, 0.6283, 0.25]], "relaxed_in": "r²SCAN", "starting_structure": "a calculated one from the Alexandria database"}, "ground_state": {"method": "r²SCAN", "program": "our DFT code", "energy_above_hull_meV_per_atom": 58, "magnetic_order": "ferromagnetic", "kind_of_order_is_decided_in_this_method": false}, "notes_on_the_results": {"notes": ["Within 1.5 eV of the Fermi level the density of states, per eV and atom and averaged over about 0.1 eV, is highest (1.34) at +1.15 eV. Within 1.5 eV of the Fermi level it is lowest (0.43) at −1.45 eV.", "The remaining notes are on the crystal's structure and ground state.", "The magnetic order is undecided, since the lowest states are too close to rank with confidence. DFT often gives a metal weak moments that the real one lacks, so this one's may not be real."]}, "run_times": {"this_property": ["Our DFT code, r²SCAN single point with density of states (12 atoms, 252 k-points, 1,300-point k-mesh for the density of states, spin-polarised): 2.5 min on 16 vCPUs (AMD EPYC)."]}}